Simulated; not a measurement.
{"material": "amorphous ZrO₂ on InGaAs₂", "family": "amorphous oxides melted in DFT on cubic channels", "design": {"channel": "InGaAs2", "host": "Zr", "guest": null, "share": 0.5, "nitrogen": 0}, "what": "one periodic stack of amorphous ZrO₂ and InGaAs₂(001), with two interfaces", "formula": "Ga24In24Zr46As40O104", "method": "A stack is periodic, with two abrupt interfaces on InGaAs₂(001), and has no native oxide, interlayer, hydrogen or fixed charge. Both of the channel's faces end in Ga and In. The insulator has just enough extra anions to take the electrons of the faces' cut bonds. The channel is an unstrained, ordered cell of eight atoms, and not a random alloy. The insulator was first melted and quenched between the faces by the learned potential PET-MAD. It was melted again by Langevin dynamics in r²SCAN (420 eV, Γ point, steps of 3 fs, every mass set to 25 u), for 3.6 ps at 4500 K, and cooled over 8.1 ps. The channel was held as the potential had left it, and its outer three planes were freed below 1100 K. Then r²SCAN relaxed it for up to about eight steps at one k-point, with the channel's inner planes held, and lined up the two sides by the potentials at their atoms. The insulator's edges are medians over 6 cells of the glass alone, which PET-MAD quenched and r²SCAN relaxed. They are from PBE0 with 1/ε∞ of exact exchange, in one snapshot of PET-MAD's zero-point and 300 K vibrations. The channel's edges are HSE06's at r²SCAN's lattice, with the valence edge raised as spin–orbit coupling raises r²SCAN's. The code is our DFT code, but for the channel's lattice and spin–orbit shift and the glass's ε∞, which are VASP's.", "check_against_measurements": {"summary": "This method failed its check, on eight pairs whose measured values were already known, all by internal photoemission in one group. The insulator's conduction edge over the channel's valence edge was 0.46 eV off about its mean miss (root mean square), where 0.35 was asked. The same stacks gave about 0.6 without the DFT melt, and one value for every pair would give 0.22. The edge lay 0.4 eV too low on silicon, on average, with ZrO₂'s 0.9 eV too low, and 0.4 eV too high on Ge and GaAs. Barriers for holes weren't scored. The channel's gap, which the barrier for electrons subtracts, is unchecked, as are the density, the permittivity and the bonds.", "properties": {}}, "caveats": ["The channel's faces keep much of the shape that the potential gave them. In trials, about three quarters of silicon's bonds to the insulator outlasted the DFT melt, and a third of Ge's and GaAs's. A silica-rich glass may melt only in part, as half or more of a silica layer's bonds outlasted it too.", "A stack has a gap if r²SCAN gives it over 0.3 eV at its one k-point. The others are averaged in, and the mean is unsound if they are the majority.", "By our own rule, a cell is partly crystallised if its cations' strongest Bragg peak is over half a perfect crystal's. Glassy ones have 0.15 to 0.4 of it, and some lie between.", "The hybrid's gaps of these glasses can miss those of real films by about 2 eV either way. Silica's is 9.9 eV against a measured 8.9 (Afanas'ev and Stesmans, 2000)."], "this_stack": {"electron_barrier_ev": 2.34, "hole_barrier_ev": 2.588, "r2scan_gap_at_one_k_point_ev": 1.524}, "mean_of_all_stacks": {"electron_barrier_ev": 2.298, "hole_barrier_ev": 2.629, "percent_with_a_gap": 100.0}, "partly_crystallised": false, "strongest_bragg_peak_of_the_cations": 0.195, "mean_atom_of_the_channel_faces": {"bonds_to_insulator_anions": 2.062, "bonds_to_insulator_cations": 0.062, "bonds_along_the_face": 0.0, "share_with_under_four_bonds": 0.125}, "largest_force_left_ev_angstrom": 0.232, "without_the_dft_melt": {"electron_barrier_ev": 2.359, "hole_barrier_ev": 2.568}, "share_of_face_bonds_that_outlasted_the_dft_melt": 0.19, "share_of_insulator_bonds_that_outlasted_it": 0.12, "oxygen_oxygen_bonds": 0, "structure_from_learned_potential": {"lattice_angstrom": [[11.782, 0.0, 0.0], [0.0, 11.782, 0.0], [0.0, 0.0, 32.151]], "sites_fractional": [["Ga", 0.961, 0.9836, 0.4501], ["In", 0.2984, 0.2707, 0.4628], ["Ga", 0.017, 0.4909, 0.4498], ["In", 0.1986, 0.7234, 0.4561], ["Ga", 0.534, 0.9646, 0.4671], ["In", 0.7986, 0.3086, 0.458], ["Ga", 0.5005, 0.5147, 0.4488], ["In", 0.7905, 0.744, 0.464], ["As", 0.1336, 0.3559, 0.4115], ["As", 0.4106, 0.1161, 0.4213], ["As", 0.1038, 0.8769, 0.4103], ["As", 0.3731, 0.6405, 0.4103], ["As", 0.6217, 0.3772, 0.4129], ["As", 0.8826, 0.1427, 0.4106], ["As", 0.6304, 0.8521, 0.4144], ["As", 0.8996, 0.624, 0.4086], ["Ga", 0.0056, 0.2503, 0.3647], ["In", 0.259, 0.0085, 0.3702], ["Ga", 0.9994, 0.7515, 0.3626], ["In", 0.2509, 0.4994, 0.3662], ["Ga", 0.505, 0.2482, 0.3684], ["In", 0.7476, 0.0, 0.3689], ["Ga", 0.4998, 0.7546, 0.3664], ["In", 0.7522, 0.5037, 0.3661], ["As", 0.1151, 0.125, 0.3206], ["As", 0.385, 0.375, 0.3206], ["As", 0.1151, 0.625, 0.3206], ["As", 0.385, 0.875, 0.3206], ["As", 0.6151, 0.125, 0.3206], ["As", 0.885, 0.375, 0.3206], ["As", 0.6151, 0.625, 0.3206], ["As", 0.885, 0.875, 0.3206], ["Ga", 0.0, 0.0, 0.2748], ["In", 0.25, 0.25, 0.2748], ["Ga", 0.0, 0.5, 0.2748], ["In", 0.25, 0.75, 0.2748], ["Ga", 0.5, 0.0, 0.2748], ["In", 0.75, 0.25, 0.2748], ["Ga", 0.5, 0.5, 0.2748], ["In", 0.75, 0.75, 0.2748], ["As", 0.1151, 0.375, 0.229], ["As", 0.385, 0.125, 0.229], ["As", 0.1151, 0.875, 0.229], ["As", 0.385, 0.625, 0.229], ["As", 0.6151, 0.375, 0.229], ["As", 0.885, 0.125, 0.229], ["As", 0.6151, 0.875, 0.229], ["As", 0.885, 0.625, 0.229], ["Ga", 0.0, 0.25, 0.1832], ["In", 0.25, 0.0, 0.1832], ["Ga", 0.0, 0.75, 0.1832], ["In", 0.25, 0.5, 0.1832], ["Ga", 0.5, 0.25, 0.1832], ["In", 0.75, 0.0, 0.1832], ["Ga", 0.5, 0.75, 0.1832], ["In", 0.75, 0.5, 0.1832], ["As", 0.1151, 0.125, 0.1374], ["As", 0.385, 0.375, 0.1374], ["As", 0.1151, 0.625, 0.1374], ["As", 0.385, 0.875, 0.1374], ["As", 0.6151, 0.125, 0.1374], ["As", 0.885, 0.375, 0.1374], ["As", 0.6151, 0.625, 0.1374], ["As", 0.885, 0.875, 0.1374], ["Ga", 0.0023, 0.0031, 0.0913], ["In", 0.2439, 0.2554, 0.0883], ["Ga", 0.0013, 0.4931, 0.0914], ["In", 0.2534, 0.7492, 0.0891], ["Ga", 0.4954, 0.0075, 0.0915], ["In", 0.7587, 0.2396, 0.0913], ["Ga", 0.4969, 0.5084, 0.0889], ["In", 0.7451, 0.7506, 0.0912], ["As", 0.1116, 0.3833, 0.038], ["As", 0.3735, 0.122, 0.0407], ["As", 0.1206, 0.8809, 0.0432], ["As", 0.3854, 0.6377, 0.0351], ["As", 0.6276, 0.3797, 0.0474], ["As", 0.9102, 0.1382, 0.044], ["As", 0.622, 0.8947, 0.0475], ["As", 0.8741, 0.608, 0.0491], ["Ga", 0.0244, 0.2869, 0.9729], ["In", 0.2614, 0.9793, 0.9854], ["Ga", 0.9825, 0.7489, 0.0112], ["In", 0.2074, 0.5431, 0.9913], ["Ga", 0.4918, 0.2684, 0.0094], ["In", 0.8003, 0.9815, 0.0075], ["Ga", 0.4993, 0.7989, 0.9983], ["In", 0.7768, 0.4714, 0.993], ["O", 0.555, 0.4306, 0.6703], ["O", 0.0427, 0.8698, 0.942], ["O", 0.3958, 0.963, 0.8661], ["O", 0.6219, 0.4122, 0.5509], ["Zr", 0.0232, 0.8449, 0.5433], ["Zr", 0.0886, 0.5889, 0.8322], ["Zr", 0.8845, 0.5854, 0.5611], ["O", 0.6141, 0.1835, 0.6945], ["O", 0.5714, 0.9931, 0.7347], ["O", 0.4813, 0.5508, 0.7829], ["O", 0.1914, 0.0429, 0.9318], ["Zr", 0.8342, 0.7751, 0.8288], ["O", 0.3548, 0.214, 0.8917], ["Zr", 0.7104, 0.0431, 0.8511], ["O", 0.7513, 0.8292, 0.7226], ["O", 0.3453, 0.1381, 0.5719], ["O", 0.8877, 0.3643, 0.9584], ["O", 0.1307, 0.4348, 0.8498], ["O", 0.3798, 0.6218, 0.5212], ["O", 0.7242, 0.2136, 0.8117], ["O", 0.253, 0.0198, 0.81], ["O", 0.0667, 0.6536, 0.9742], ["Zr", 0.5775, 0.8176, 0.7391], ["O", 0.7382, 0.3208, 0.7389], ["O", 0.4224, 0.3517, 0.6119], ["O", 0.3778, 0.4676, 0.7135], ["O", 0.843, 0.3828, 0.8658], ["Zr", 0.3641, 0.7959, 0.5346], ["O", 0.6913, 0.7334, 0.7901], ["O", 0.9619, 0.2792, 0.6778], ["O", 0.4199, 0.1312, 0.7572], ["O", 0.5815, 0.1983, 0.5817], ["O", 0.2715, 0.3857, 0.7834], ["O", 0.2521, 0.5092, 0.9309], ["O", 0.1707, 0.1837, 0.6218], ["Zr", 0.9793, 0.7256, 0.6474], ["O", 0.7222, 0.3052, 0.6342], ["O", 0.678, 0.7108, 0.6449], ["O", 0.8234, 0.0665, 0.6635], ["Zr", 0.0695, 0.729, 0.7459], ["O", 0.143, 0.6734, 0.8846], ["Zr", 0.783, 0.5405, 0.89], ["Zr", 0.3213, 0.6172, 0.8891], ["Zr", 0.1281, 0.2747, 0.6747], ["O", 0.6412, 0.9158, 0.8867], ["O", 0.9608, 0.1643, 0.9427], ["Zr", 0.2431, 0.0238, 0.6058], ["O", 0.5294, 0.5725, 0.612], ["Zr", 0.5109, 0.0461, 0.5763], ["Zr", 0.2663, 0.4952, 0.5177], ["O", 0.8545, 0.9001, 0.5619], ["Zr", 0.3628, 0.2914, 0.7407], ["O", 0.4869, 0.8201, 0.7914], ["O", 0.1265, 0.7671, 0.6785], ["O", 0.1352, 0.563, 0.4814], ["Zr", 0.3062, 0.5554, 0.7703], ["Zr", 0.7538, 0.8163, 0.9301], ["Zr", 0.799, 0.2304, 0.6884], ["O", 0.5951, 0.6503, 0.7228], ["Zr", 0.5279, 0.7568, 0.6257], ["Zr", 0.4195, 0.9763, 0.7972], ["O", 0.0039, 0.9148, 0.741], ["O", 0.8022, 0.9391, 0.8149], ["O", 0.8575, 0.4173, 0.5666], ["O", 0.4069, 0.4477, 0.8819], ["O", 0.2406, 0.3168, 0.5237], ["Zr", 0.5814, 0.6306, 0.8257], ["O", 0.2748, 0.6128, 0.8271], ["O", 0.8476, 0.8135, 0.9894], ["Zr", 0.2447, 0.3497, 0.8939], ["Zr", 0.1128, 0.29, 0.7973], ["O", 0.4127, 0.8842, 0.488], ["O", 0.659, 0.2298, 0.8986], ["O", 0.4225, 0.9135, 0.967], ["O", 0.4808, 0.3279, 0.9586], ["O", 0.3667, 0.6756, 0.6498], ["Zr", 0.7845, 0.6517, 0.7379], ["O", 0.8063, 0.9816, 0.9417], ["O", 0.2654, 0.7039, 0.7379], ["O", 0.9329, 0.6206, 0.8613], ["O", 0.9011, 0.4353, 0.4801], ["O", 0.962, 0.3657, 0.7874], ["O", 0.2828, 0.9701, 0.6622], ["O", 0.9101, 0.6883, 0.7812], ["O", 0.687, 0.4534, 0.9347], ["Zr", 0.5674, 0.5743, 0.5438], ["Zr", 0.4323, 0.0422, 0.6981], ["O", 0.7789, 0.208, 0.5109], ["Zr", 0.3885, 0.4948, 0.6496], ["O", 0.7223, 0.6197, 0.5645], ["O", 0.6343, 0.4886, 0.8579], ["Zr", 0.3001, 0.804, 0.6899], ["O", 0.5144, 0.7476, 0.5621], ["O", 0.7482, 0.5195, 0.6965], ["O", 0.5997, 0.593, 0.4829], ["Zr", 0.8251, 0.2552, 0.9083], ["O", 0.8715, 0.5914, 0.6254], ["O", 0.3857, 0.2214, 0.6832], ["O", 0.9094, 0.7106, 0.5122], ["O", 0.1175, 0.5721, 0.7692], ["O", 0.8397, 0.6495, 0.9353], ["Zr", 0.5917, 0.4702, 0.7338], ["O", 0.8919, 0.8391, 0.8863], ["O", 0.7189, 0.6939, 0.868], ["O", 0.5924, 0.7729, 0.9503], ["O", 0.2229, 0.3955, 0.649], ["O", 0.5274, 0.3228, 0.7597], ["Zr", 0.7999, 0.0334, 0.5208], ["O", 0.9373, 0.6694, 0.705], ["Zr", 0.7007, 0.5456, 0.6382], ["O", 0.4846, 0.0777, 0.6371], ["O", 0.3862, 0.4273, 0.4758], ["O", 0.0149, 0.7078, 0.584], ["Zr", 0.8009, 0.362, 0.7994], ["O", 0.8924, 0.866, 0.6527], ["Zr", 0.4698, 0.8474, 0.9061], ["O", 0.7228, 0.5141, 0.7788], ["O", 0.6133, 0.0131, 0.5153], ["O", 0.1476, 0.3097, 0.9401], ["Zr", 0.5428, 0.2511, 0.6431], ["O", 0.5706, 0.0606, 0.8129], ["O", 0.184, 0.2531, 0.7316], ["Zr", 0.7372, 0.2958, 0.5675], ["O", 0.3465, 0.926, 0.7363], ["O", 0.7906, 0.1038, 0.7391], ["Zr", 0.8563, 0.9609, 0.716], ["O", 0.8572, 0.1134, 0.8749], ["O", 0.6182, 0.922, 0.605], ["Zr", 0.0893, 0.9811, 0.8006], ["O", 0.0487, 0.137, 0.7842], ["O", 0.4794, 0.6973, 0.8684], ["O", 0.8153, 0.926, 0.4663], ["Zr", 0.2565, 0.0819, 0.8763], ["O", 0.9854, 0.9976, 0.5069], ["O", 0.1721, 0.2233, 0.8511], ["O", 0.1138, 0.9375, 0.5838], ["Zr", 0.7825, 0.9604, 0.6148], ["Zr", 0.5486, 0.3687, 0.9054], ["O", 0.4814, 0.8471, 0.6801], ["O", 0.338, 0.7518, 0.9235], ["Zr", 0.9799, 0.0084, 0.9146], ["O", 0.3711, 0.9164, 0.5806], ["O", 0.1871, 0.7917, 0.5173], ["O", 0.7859, 0.1024, 0.5792], ["O", 0.2661, 0.4789, 0.5777], ["Zr", 0.6244, 0.1648, 0.7611], ["Zr", 0.2746, 0.3016, 0.5885], ["O", 0.0908, 0.7981, 0.8026], ["O", 0.0752, 0.0042, 0.8618], ["Zr", 0.009, 0.7178, 0.9185]]}, "structure_after_r2scan_melt": {"lattice_angstrom": [[11.782, 0.0, 0.0], [0.0, 11.782, 0.0], [0.0, 0.0, 32.151]], "sites_fractional": [["Ga", 0.9782, 0.9821, 0.4583], ["In", 0.2634, 0.2538, 0.4657], ["Ga", 0.0049, 0.4773, 0.4624], ["In", 0.2263, 0.7137, 0.4603], ["Ga", 0.512, 0.9884, 0.4621], ["In", 0.7892, 0.2701, 0.4588], ["Ga", 0.4885, 0.4834, 0.4536], ["In", 0.7746, 0.7649, 0.4616], ["As", 0.1169, 0.358, 0.4145], ["As", 0.3946, 0.1234, 0.4182], ["As", 0.114, 0.8662, 0.4153], ["As", 0.3853, 0.6247, 0.4141], ["As", 0.6234, 0.3717, 0.4144], ["As", 0.8861, 0.1217, 0.4114], ["As", 0.6211, 0.8665, 0.4145], ["As", 0.8898, 0.6187, 0.4162], ["Ga", 0.9996, 0.247, 0.3664], ["In", 0.251, 0.0061, 0.3709], ["Ga", 0.9998, 0.7472, 0.3681], ["In", 0.2438, 0.493, 0.3682], ["Ga", 0.5006, 0.2487, 0.3678], ["In", 0.7448, 0.999, 0.3675], ["Ga", 0.4995, 0.7541, 0.3674], ["In", 0.7512, 0.5045, 0.3682], ["As", 0.1151, 0.125, 0.3206], ["As", 0.385, 0.375, 0.3206], ["As", 0.1151, 0.625, 0.3206], ["As", 0.385, 0.875, 0.3206], ["As", 0.6151, 0.125, 0.3206], ["As", 0.885, 0.375, 0.3206], ["As", 0.6151, 0.625, 0.3206], ["As", 0.885, 0.875, 0.3206], ["Ga", 0.0, 0.0, 0.2748], ["In", 0.25, 0.25, 0.2748], ["Ga", 0.0, 0.5, 0.2748], ["In", 0.25, 0.75, 0.2748], ["Ga", 0.5, 0.0, 0.2748], ["In", 0.75, 0.25, 0.2748], ["Ga", 0.5, 0.5, 0.2748], ["In", 0.75, 0.75, 0.2748], ["As", 0.1151, 0.375, 0.229], ["As", 0.385, 0.125, 0.229], ["As", 0.1151, 0.875, 0.229], ["As", 0.385, 0.625, 0.229], ["As", 0.6151, 0.375, 0.229], ["As", 0.885, 0.125, 0.229], ["As", 0.6151, 0.875, 0.229], ["As", 0.885, 0.625, 0.229], ["Ga", 0.0, 0.25, 0.1832], ["In", 0.25, 0.0, 0.1832], ["Ga", 0.0, 0.75, 0.1832], ["In", 0.25, 0.5, 0.1832], ["Ga", 0.5, 0.25, 0.1832], ["In", 0.75, 0.0, 0.1832], ["Ga", 0.5, 0.75, 0.1832], ["In", 0.75, 0.5, 0.1832], ["As", 0.1151, 0.125, 0.1374], ["As", 0.385, 0.375, 0.1374], ["As", 0.1151, 0.625, 0.1374], ["As", 0.385, 0.875, 0.1374], ["As", 0.6151, 0.125, 0.1374], ["As", 0.885, 0.375, 0.1374], ["As", 0.6151, 0.625, 0.1374], ["As", 0.885, 0.875, 0.1374], ["Ga", 0.0008, 0.9958, 0.0925], ["In", 0.2501, 0.2492, 0.0892], ["Ga", 0.9992, 0.5022, 0.0889], ["In", 0.2532, 0.7465, 0.0895], ["Ga", 0.5095, 0.9948, 0.0916], ["In", 0.7566, 0.2392, 0.0912], ["Ga", 0.5, 0.5024, 0.0928], ["In", 0.743, 0.7552, 0.0878], ["As", 0.1181, 0.3728, 0.0385], ["As", 0.3844, 0.1129, 0.0445], ["As", 0.1043, 0.8702, 0.041], ["As", 0.4167, 0.6457, 0.044], ["As", 0.6316, 0.3777, 0.048], ["As", 0.9222, 0.1434, 0.0474], ["As", 0.6446, 0.9143, 0.043], ["As", 0.8784, 0.6199, 0.0431], ["Ga", 0.0456, 0.2934, 0.9683], ["In", 0.2552, 0.9821, 0.9967], ["Ga", 0.9695, 0.7491, 0.9932], ["In", 0.2849, 0.4939, 0.0134], ["Ga", 0.5352, 0.2252, 0.012], ["In", 0.8666, 0.0195, 0.9857], ["Ga", 0.5226, 0.8385, 0.9892], ["In", 0.7997, 0.4544, 0.9954], ["O", 0.5411, 0.0623, 0.809], ["O", 0.3731, 0.8654, 0.9717], ["O", 0.155, 0.7329, 0.8562], ["O", 0.7893, 0.4983, 0.5659], ["Zr", 0.0587, 0.0733, 0.5534], ["Zr", 0.1957, 0.1681, 0.7814], ["Zr", 0.8397, 0.3306, 0.5579], ["O", 0.1267, 0.876, 0.6492], ["O", 0.1689, 0.7131, 0.7025], ["O", 0.3074, 0.8961, 0.696], ["O", 0.5593, 0.9541, 0.9464], ["Zr", 0.8264, 0.6434, 0.8318], ["O", 0.4671, 0.0933, 0.8893], ["Zr", 0.2125, 0.489, 0.7857], ["O", 0.9106, 0.8064, 0.708], ["O", 0.6031, 0.0605, 0.4985], ["O", 0.1541, 0.3237, 0.8039], ["O", 0.0516, 0.5202, 0.7804], ["O", 0.4462, 0.0395, 0.5704], ["O", 0.3443, 0.2841, 0.8761], ["O", 0.2666, 0.662, 0.7866], ["O", 0.7931, 0.7226, 0.8891], ["Zr", 0.7877, 0.7949, 0.7544], ["O", 0.6928, 0.7438, 0.8104], ["O", 0.5086, 0.0236, 0.6996], ["O", 0.1462, 0.4631, 0.8807], ["O", 0.8957, 0.392, 0.8005], ["Zr", 0.4068, 0.4078, 0.5411], ["O", 0.6651, 0.3286, 0.6679], ["O", 0.876, 0.159, 0.6537], ["O", 0.266, 0.1108, 0.8352], ["O", 0.7398, 0.2343, 0.5182], ["O", 0.0328, 0.1137, 0.7719], ["O", 0.9785, 0.1513, 0.9464], ["O", 0.5433, 0.8377, 0.6557], ["Zr", 0.7094, 0.1669, 0.6482], ["O", 0.0646, 0.2192, 0.8711], ["O", 0.94, 0.314, 0.7156], ["O", 0.4927, 0.6755, 0.8285], ["Zr", 0.3939, 0.5304, 0.7093], ["O", 0.9318, 0.3925, 0.9623], ["Zr", 0.918, 0.1529, 0.7216], ["Zr", 0.3131, 0.4391, 0.9004], ["Zr", 0.0198, 0.243, 0.6346], ["O", 0.7033, 0.5077, 0.8354], ["O", 0.1894, 0.2971, 0.939], ["Zr", 0.4885, 0.9862, 0.6324], ["O", 0.1533, 0.137, 0.6095], ["Zr", 0.613, 0.1387, 0.552], ["Zr", 0.1359, 0.6253, 0.547], ["O", 0.0571, 0.0781, 0.493], ["Zr", 0.9125, 0.4768, 0.7441], ["O", 0.6472, 0.0397, 0.6073], ["O", 0.5646, 0.3237, 0.8271], ["O", 0.1232, 0.5645, 0.4855], ["Zr", 0.1924, 0.0251, 0.6684], ["Zr", 0.7216, 0.8342, 0.9221], ["Zr", 0.6093, 0.3769, 0.7248], ["O", 0.532, 0.5275, 0.5081], ["Zr", 0.5114, 0.8557, 0.7199], ["Zr", 0.3212, 0.6892, 0.8494], ["O", 0.844, 0.977, 0.7629], ["O", 0.548, 0.5105, 0.6749], ["O", 0.1786, 0.6709, 0.6119], ["O", 0.9104, 0.792, 0.8053], ["O", 0.7092, 0.2528, 0.5917], ["Zr", 0.4435, 0.1886, 0.8286], ["O", 0.2833, 0.6163, 0.9058], ["O", 0.6064, 0.1919, 0.9643], ["Zr", 0.5324, 0.5612, 0.9451], ["Zr", 0.2515, 0.8076, 0.7503], ["O", 0.2478, 0.7545, 0.5251], ["O", 0.7873, 0.0196, 0.9261], ["O", 0.8515, 0.8422, 0.9717], ["O", 0.3391, 0.5001, 0.8349], ["O", 0.4828, 0.2515, 0.5544], ["Zr", 0.2841, 0.7486, 0.653], ["O", 0.6349, 0.9056, 0.7637], ["O", 0.499, 0.4887, 0.7612], ["O", 0.9514, 0.0148, 0.8553], ["O", 0.0572, 0.1196, 0.6841], ["O", 0.7437, 0.4162, 0.7514], ["O", 0.4302, 0.345, 0.6926], ["O", 0.2571, 0.4571, 0.7308], ["O", 0.5875, 0.7321, 0.9509], ["Zr", 0.6462, 0.5867, 0.5528], ["Zr", 0.7491, 0.324, 0.8281], ["O", 0.9053, 0.3836, 0.4929], ["Zr", 0.6167, 0.666, 0.6577], ["O", 0.7569, 0.5885, 0.6505], ["O", 0.7249, 0.1805, 0.8734], ["Zr", 0.3376, 0.8932, 0.5459], ["O", 0.5187, 0.1862, 0.6435], ["O", 0.9558, 0.9511, 0.5686], ["O", 0.9729, 0.5684, 0.6796], ["Zr", 0.0163, 0.3875, 0.8448], ["O", 0.5344, 0.4608, 0.5835], ["O", 0.1396, 0.9041, 0.776], ["O", 0.1322, 0.3632, 0.6481], ["O", 0.6531, 0.7415, 0.7151], ["O", 0.0482, 0.6853, 0.9509], ["Zr", 0.4153, 0.1769, 0.7095], ["O", 0.67, 0.4899, 0.9543], ["O", 0.9274, 0.7179, 0.6099], ["O", 0.397, 0.8451, 0.8653], ["O", 0.257, 0.1164, 0.7227], ["O", 0.7799, 0.1923, 0.7884], ["Zr", 0.8904, 0.8014, 0.5538], ["O", 0.3638, 0.8582, 0.6081], ["Zr", 0.9013, 0.5367, 0.6234], ["O", 0.2621, 0.257, 0.5313], ["O", 0.3809, 0.3885, 0.4776], ["O", 0.0062, 0.7191, 0.5284], ["Zr", 0.672, 0.0819, 0.7649], ["O", 0.3405, 0.0871, 0.6454], ["Zr", 0.4076, 0.9462, 0.9142], ["O", 0.5663, 0.2133, 0.7427], ["O", 0.8795, 0.8893, 0.4878], ["O", 0.2604, 0.0335, 0.9304], ["Zr", 0.5178, 0.357, 0.6333], ["O", 0.3676, 0.2259, 0.7749], ["O", 0.8995, 0.3671, 0.6197], ["Zr", 0.3213, 0.1671, 0.5807], ["O", 0.4943, 0.499, 0.8901], ["O", 0.8386, 0.6218, 0.7646], ["Zr", 0.0173, 0.7447, 0.6689], ["O", 0.3866, 0.4606, 0.9606], ["O", 0.7478, 0.7171, 0.5247], ["Zr", 0.5569, 0.844, 0.821], ["O", 0.7455, 0.1092, 0.7084], ["O", 0.6347, 0.9065, 0.8728], ["O", 0.4176, 0.9029, 0.4939], ["Zr", 0.9051, 0.146, 0.889], ["O", 0.2319, 0.023, 0.5518], ["O", 0.3278, 0.5669, 0.6517], ["O", 0.5972, 0.6876, 0.596], ["Zr", 0.9821, 0.9468, 0.7991], ["Zr", 0.5321, 0.5059, 0.8247], ["O", 0.9752, 0.218, 0.57], ["O", 0.9599, 0.5598, 0.8603], ["Zr", 0.2147, 0.175, 0.8943], ["O", 0.4104, 0.7045, 0.7046], ["O", 0.3458, 0.3435, 0.6064], ["O", 0.2761, 0.5096, 0.5562], ["O", 0.0566, 0.5088, 0.5835], ["Zr", 0.6302, 0.0984, 0.9144], ["Zr", 0.216, 0.4762, 0.6171], ["O", 0.4152, 0.8495, 0.7743], ["O", 0.8782, 0.318, 0.8721], ["Zr", 0.0934, 0.6285, 0.8964]]}, "structure_after_r2scan": {"lattice_angstrom": [[11.782, 0.0, 0.0], [0.0, 11.782, 0.0], [0.0, 0.0, 32.151]], "sites_fractional": [["Ga", 0.9731, 0.9891, 0.4565], ["In", 0.258, 0.2645, 0.4669], ["Ga", 0.9977, 0.4883, 0.4603], ["In", 0.2191, 0.7204, 0.4588], ["Ga", 0.5028, 0.9982, 0.4606], ["In", 0.7843, 0.2768, 0.4574], ["Ga", 0.4879, 0.4921, 0.4556], ["In", 0.7676, 0.7747, 0.4641], ["As", 0.1136, 0.3636, 0.4148], ["As", 0.3831, 0.1289, 0.4177], ["As", 0.1068, 0.8693, 0.4144], ["As", 0.3806, 0.6287, 0.4134], ["As", 0.6184, 0.3734, 0.4145], ["As", 0.8786, 0.1259, 0.4099], ["As", 0.6136, 0.8684, 0.4153], ["As", 0.8826, 0.6266, 0.4174], ["Ga", 0.0003, 0.2465, 0.3662], ["In", 0.2497, 0.0005, 0.3702], ["Ga", 0.9965, 0.7461, 0.3674], ["In", 0.2463, 0.4952, 0.3683], ["Ga", 0.4983, 0.2477, 0.3684], ["In", 0.7427, 0.9955, 0.367], ["Ga", 0.4996, 0.7501, 0.3669], ["In", 0.7502, 0.5031, 0.3683], ["As", 0.1151, 0.125, 0.3206], ["As", 0.385, 0.375, 0.3206], ["As", 0.1151, 0.625, 0.3206], ["As", 0.385, 0.875, 0.3206], ["As", 0.6151, 0.125, 0.3206], ["As", 0.885, 0.375, 0.3206], ["As", 0.6151, 0.625, 0.3206], ["As", 0.885, 0.875, 0.3206], ["Ga", 0.0, 0.0, 0.2748], ["In", 0.25, 0.25, 0.2748], ["Ga", 0.0, 0.5, 0.2748], ["In", 0.25, 0.75, 0.2748], ["Ga", 0.5, 0.0, 0.2748], ["In", 0.75, 0.25, 0.2748], ["Ga", 0.5, 0.5, 0.2748], ["In", 0.75, 0.75, 0.2748], ["As", 0.1151, 0.375, 0.229], ["As", 0.385, 0.125, 0.229], ["As", 0.1151, 0.875, 0.229], ["As", 0.385, 0.625, 0.229], ["As", 0.6151, 0.375, 0.229], ["As", 0.885, 0.125, 0.229], ["As", 0.6151, 0.875, 0.229], ["As", 0.885, 0.625, 0.229], ["Ga", 0.0, 0.25, 0.1832], ["In", 0.25, 0.0, 0.1832], ["Ga", 0.0, 0.75, 0.1832], ["In", 0.25, 0.5, 0.1832], ["Ga", 0.5, 0.25, 0.1832], ["In", 0.75, 0.0, 0.1832], ["Ga", 0.5, 0.75, 0.1832], ["In", 0.75, 0.5, 0.1832], ["As", 0.1151, 0.125, 0.1374], ["As", 0.385, 0.375, 0.1374], ["As", 0.1151, 0.625, 0.1374], ["As", 0.385, 0.875, 0.1374], ["As", 0.6151, 0.125, 0.1374], ["As", 0.885, 0.375, 0.1374], ["As", 0.6151, 0.625, 0.1374], ["As", 0.885, 0.875, 0.1374], ["Ga", 0.002, 0.9992, 0.09], ["In", 0.247, 0.2528, 0.0895], ["Ga", 0.0036, 0.5013, 0.0894], ["In", 0.2514, 0.7491, 0.0876], ["Ga", 0.5026, 0.9982, 0.0909], ["In", 0.7572, 0.2409, 0.0921], ["Ga", 0.4983, 0.5048, 0.0922], ["In", 0.7437, 0.7526, 0.088], ["As", 0.1133, 0.3753, 0.0401], ["As", 0.3785, 0.1166, 0.0421], ["As", 0.1027, 0.8703, 0.0379], ["As", 0.414, 0.6442, 0.0423], ["As", 0.6259, 0.3792, 0.0493], ["As", 0.9125, 0.1415, 0.045], ["As", 0.6409, 0.9128, 0.0433], ["As", 0.8775, 0.6175, 0.0424], ["Ga", 0.015, 0.2579, 0.9759], ["In", 0.2526, 0.9809, 0.9914], ["Ga", 0.9595, 0.7534, 0.9917], ["In", 0.2781, 0.4964, 0.0113], ["Ga", 0.5297, 0.2323, 0.0124], ["In", 0.8427, 0.018, 0.9844], ["Ga", 0.5186, 0.8486, 0.9883], ["In", 0.7882, 0.4512, 0.9965], ["O", 0.5293, 0.0756, 0.8062], ["O", 0.3724, 0.8631, 0.9664], ["O", 0.1379, 0.7403, 0.8514], ["O", 0.7888, 0.5102, 0.5579], ["Zr", 0.0638, 0.1003, 0.548], ["Zr", 0.1855, 0.183, 0.7808], ["Zr", 0.8317, 0.3449, 0.5552], ["O", 0.1184, 0.8908, 0.6488], ["O", 0.161, 0.7252, 0.6995], ["O", 0.3037, 0.9029, 0.6945], ["O", 0.5568, 0.9676, 0.9477], ["Zr", 0.8209, 0.6557, 0.8285], ["O", 0.4616, 0.1046, 0.8876], ["Zr", 0.1997, 0.5014, 0.7804], ["O", 0.9011, 0.8213, 0.7061], ["O", 0.5947, 0.0743, 0.4959], ["O", 0.1396, 0.3431, 0.8032], ["O", 0.0463, 0.5413, 0.765], ["O", 0.4395, 0.0559, 0.569], ["O", 0.3301, 0.2933, 0.8809], ["O", 0.2578, 0.6718, 0.7808], ["O", 0.7842, 0.737, 0.8839], ["Zr", 0.7733, 0.804, 0.7501], ["O", 0.6836, 0.7594, 0.8069], ["O", 0.4949, 0.0383, 0.7012], ["O", 0.1381, 0.4629, 0.8878], ["O", 0.9014, 0.4063, 0.8005], ["Zr", 0.4087, 0.4321, 0.542], ["O", 0.6658, 0.3428, 0.6688], ["O", 0.8709, 0.1663, 0.6485], ["O", 0.2576, 0.1264, 0.8327], ["O", 0.7363, 0.2405, 0.5175], ["O", 0.0211, 0.1265, 0.7695], ["O", 0.9505, 0.1298, 0.9463], ["O", 0.5508, 0.868, 0.6525], ["Zr", 0.7069, 0.1813, 0.6445], ["O", 0.0549, 0.2225, 0.8728], ["O", 0.9244, 0.3254, 0.7136], ["O", 0.4811, 0.6863, 0.8263], ["Zr", 0.3926, 0.5422, 0.7054], ["O", 0.9069, 0.3626, 0.9659], ["Zr", 0.9071, 0.1633, 0.7202], ["Zr", 0.3144, 0.4609, 0.8943], ["Zr", 0.0102, 0.259, 0.6324], ["O", 0.697, 0.5193, 0.8328], ["O", 0.1582, 0.2453, 0.9519], ["Zr", 0.484, 0.0108, 0.63], ["O", 0.143, 0.1527, 0.6092], ["Zr", 0.5998, 0.1549, 0.5486], ["Zr", 0.1261, 0.6418, 0.5449], ["O", 0.0553, 0.0878, 0.4876], ["Zr", 0.9019, 0.4864, 0.7412], ["O", 0.6436, 0.0565, 0.603], ["O", 0.5514, 0.3375, 0.8253], ["O", 0.1154, 0.5771, 0.4835], ["Zr", 0.1827, 0.0429, 0.6662], ["Zr", 0.7094, 0.8426, 0.9188], ["Zr", 0.6011, 0.3892, 0.7248], ["O", 0.5327, 0.5429, 0.5087], ["Zr", 0.4994, 0.8688, 0.7156], ["Zr", 0.3049, 0.705, 0.8433], ["O", 0.8292, 0.987, 0.7603], ["O", 0.546, 0.5253, 0.6718], ["O", 0.1729, 0.6866, 0.6072], ["O", 0.9014, 0.8013, 0.8026], ["O", 0.6856, 0.2792, 0.5904], ["Zr", 0.4335, 0.2008, 0.8269], ["O", 0.2738, 0.6351, 0.9004], ["O", 0.6021, 0.2097, 0.9644], ["Zr", 0.5248, 0.5724, 0.945], ["Zr", 0.2368, 0.8196, 0.7468], ["O", 0.2421, 0.7648, 0.5227], ["O", 0.7669, 0.0189, 0.9226], ["O", 0.8425, 0.844, 0.9689], ["O", 0.3287, 0.5127, 0.8317], ["O", 0.4663, 0.2642, 0.5493], ["Zr", 0.2751, 0.7636, 0.6493], ["O", 0.6207, 0.916, 0.7601], ["O", 0.4985, 0.5074, 0.7579], ["O", 0.9344, 0.0247, 0.8512], ["O", 0.0494, 0.1358, 0.6835], ["O", 0.734, 0.4146, 0.7568], ["O", 0.4285, 0.3594, 0.6892], ["O", 0.2599, 0.4618, 0.7281], ["O", 0.5825, 0.7402, 0.9492], ["Zr", 0.64, 0.6118, 0.5575], ["Zr", 0.7454, 0.3364, 0.8228], ["O", 0.899, 0.3918, 0.49], ["Zr", 0.5905, 0.6905, 0.6506], ["O", 0.7223, 0.6242, 0.6207], ["O", 0.7128, 0.1895, 0.872], ["Zr", 0.3317, 0.9018, 0.5457], ["O", 0.517, 0.1953, 0.6435], ["O", 0.9603, 0.979, 0.5652], ["O", 0.9393, 0.5867, 0.6747], ["Zr", 0.0106, 0.3892, 0.8487], ["O", 0.5366, 0.4758, 0.5834], ["O", 0.1271, 0.9177, 0.7729], ["O", 0.1219, 0.3782, 0.6468], ["O", 0.6467, 0.7523, 0.7086], ["O", 0.0396, 0.6933, 0.9491], ["Zr", 0.4062, 0.1898, 0.708], ["O", 0.6593, 0.4994, 0.9565], ["O", 0.9222, 0.7432, 0.6091], ["O", 0.3756, 0.8586, 0.8581], ["O", 0.2476, 0.1246, 0.7217], ["O", 0.7701, 0.1984, 0.7871], ["Zr", 0.8886, 0.8309, 0.5527], ["O", 0.3562, 0.8754, 0.6091], ["Zr", 0.8869, 0.5567, 0.6155], ["O", 0.2292, 0.2468, 0.5306], ["O", 0.3775, 0.3981, 0.48], ["O", 0.9985, 0.739, 0.5265], ["Zr", 0.6604, 0.0916, 0.7611], ["O", 0.3323, 0.1065, 0.6436], ["Zr", 0.4125, 0.9478, 0.9085], ["O", 0.5574, 0.2301, 0.7403], ["O", 0.8709, 0.9044, 0.4875], ["O", 0.2617, 0.0303, 0.9263], ["Zr", 0.522, 0.3695, 0.6318], ["O", 0.3553, 0.2423, 0.7726], ["O", 0.8862, 0.3856, 0.6173], ["Zr", 0.3137, 0.1829, 0.5791], ["O", 0.4892, 0.5193, 0.8881], ["O", 0.8207, 0.6306, 0.7618], ["Zr", 0.0049, 0.7582, 0.6672], ["O", 0.3744, 0.4743, 0.9563], ["O", 0.7378, 0.7427, 0.5293], ["Zr", 0.5404, 0.8496, 0.8169], ["O", 0.7343, 0.1249, 0.7052], ["O", 0.5942, 0.9027, 0.8743], ["O", 0.4112, 0.9116, 0.493], ["Zr", 0.8882, 0.1492, 0.8875], ["O", 0.2251, 0.0272, 0.5511], ["O", 0.3132, 0.5753, 0.6502], ["O", 0.5357, 0.7054, 0.5911], ["Zr", 0.9675, 0.958, 0.7963], ["Zr", 0.5275, 0.5194, 0.8225], ["O", 0.9703, 0.2398, 0.567], ["O", 0.957, 0.5675, 0.8592], ["Zr", 0.2071, 0.1811, 0.8981], ["O", 0.4194, 0.7156, 0.6926], ["O", 0.3412, 0.3574, 0.6032], ["O", 0.266, 0.5211, 0.5538], ["O", 0.0429, 0.5286, 0.5826], ["Zr", 0.6177, 0.1146, 0.9149], ["Zr", 0.2067, 0.4879, 0.6145], ["O", 0.4044, 0.851, 0.7696], ["O", 0.866, 0.3234, 0.8705], ["Zr", 0.087, 0.6363, 0.8948]]}, "definitions": "The barrier for holes is the channel's valence edge less the insulator's, and that for electrons is the insulator's conduction edge less the channel's. By our own rule, the glass's valence edge passes over one filled level for every 20 anions, which in oxides usually puts it 0.2 to 0.7 eV under the highest, and with nitrogen can put it further. Its conduction edge passes over up to as many empty levels that are spread over fewer than ten atoms.", "run_times": ["r²SCAN and HSE06 on the channel's crystal in our DFT code (8 atoms): 279 s on 16 vCPUs (AMD EPYC).", "melt, quench and vibrations of the glass with PET-MAD, 6 runs (99 atoms): 888 to 1,535 s each on 4 vCPUs (AMD EPYC, Intel Xeon).", "r²SCAN relaxation of the glass in our DFT code, 6 runs (99 atoms): 70 to 394 s each on 16 vCPUs (AMD EPYC, Intel Xeon).", "levels of the glass in our DFT code, once with HSE06 and twice with dielectric-dependent PBE0, 6 runs (99 atoms): 195 to 486 s each on 16 vCPUs (AMD EPYC, Intel Xeon).", "melt and quench of the insulator on the channel with PET-MAD, 4 runs (238 atoms): 950 to 1,294 s each on 16 vCPUs (AMD EPYC).", "r²SCAN dynamics of the stack in our DFT code, 156 runs (238 atoms): 785 to 3,862 s each on 16 vCPUs (AMD EPYC, Intel Xeon).", "r²SCAN relaxation of the stack in our DFT code, 8 runs (238 atoms): 218 to 543 s each on 16 vCPUs (AMD EPYC, Intel Xeon)."]}